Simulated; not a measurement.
{"formula": "Sc4Ni3C5", "space_group": "C2/m", "property": "optical response and colour of a metal", "method": {"name": "r²SCAN", "program": "dft", "known_error": "In our tests on 21 metals, its reflectance near 633 nm missed the measured one by 4 percentage points in the median, but by 19 to 28 in copper, TiN and AuAl₂, and in an earlier test by 38 in VN."}, "notes": ["The spectrum is that of independent particles, without local fields or spin–orbit coupling. The free electrons' damping isn't calculated, but taken as 0.1 eV. The transitions between bands are smeared by 0.1 eV, and their lifetimes, which would smooth peaks and dips, are left out.", "A reflectance is a flat surface's at normal incidence, and the colour is that of its mirror reflection in daylight. They and ε are means over polarisations. The film is free-standing and has that mean ε, and the sunlight is AM1.5G. The sphere is far smaller than the wavelength, and a value for a range is a mean over photon energy.", "The lowest plasmon is taken as the first energy at which ε₁ rises through zero with an ε₂ under 2, or under 5 if that zero is sharp. The strongest peak of energy loss can lie far higher. Over 8 eV ε₁ often grazes zero, so the plasmon can be many eV wide, and another zero could have counted. Its energy hasn't been tested against measurement."], "values": {"unscreened_plasma_energy_of_free_electrons_eV": 2.3, "least_unscreened_plasma_energy_over_polarisations_eV": 1.65, "polarisation_of_plasmon_and_onset": "in the direction in which the crystal conducts best", "lowest_plasmon_eV": 14.15, "interband_onset_eV": null, "reflectance_percent": {"450 nm": 39, "550 nm": 42, "633 nm": 47, "650 nm": 47}, "permittivity_at_633_nm": {"ε1": 0.57, "ε2": 12}, "interband_ε2": {"0.5 eV": 50, "0.75 eV": 39, "1 eV": 30, "1.25 eV": 21, "1.5 eV": 17, "2 eV": 11, "3 eV": 10, "5 eV": 7.0}, "colour_CIELAB": {"L*": 71, "a*": 2, "b*": 4, "C*": 4}, "sunlight_absorbed_by_an_opaque_piece_percent": 50, "daylight_through_a_10_nm_film_percent": 38, "width_of_hyperbolic_range_eV": 0.0, "absorption_of_a_small_sphere_in_water_um2_per_um3": {"400 to 700 nm": 19, "700 to 1350 nm": 6.9}, "mean_interband_ε2_from_800_to_2500_nm": 29}, "structure": {"cell": {"a": 10.807, "b": 3.515, "c": 8.903, "beta": 117.12}, "sites": [["Sc", "4i", 0.107, 0, 0.4159], ["Sc", "4i", 0.2586, 0, 0.8238], ["Ni", "2a", 0, 0, 0], ["Ni", "4i", 0.4465, 0, 0.167], ["C", "2b", 0, 0.5, 0], ["C", "4i", 0.2914, 0, 0.3803], ["C", "4i", 0.3941, 0, 0.3334]], "relaxed_in": "r²SCAN", "starting_structure": "a calculated one from the Alexandria database"}, "ground_state": {"method": "r²SCAN", "program": "dft", "energy_above_hull_meV_per_atom": 100, "magnetic_order": "none"}, "notes_on_the_results": {"notes": ["The free electrons' plasma energy is 2.30 eV (2.9 at 27° from c, 2.2 along b and 1.6 at 54° from a). The plasmon is given for light polarised in the direction in which the crystal conducts best. That polarisation's ε₁ first rises through zero at 2.46 eV, but with an ε₂ of 9.6 that is too damped to count as a plasmon. The lowest zero that is sharp, or has little loss, is the plasmon at 14.15 eV.", "For light polarised in the direction in which the crystal conducts best, the ε₂ of the transitions between bands is already over 1 at 0.3 eV, the lowest energy that is looked at, so no onset is given. A clear window, in which it stays under 1 just above the plasmon, is looked for only where the plasmon lies under 5 eV.", "At 633 nm, by axis, ε is −4.9 + 11i at 22° from c, −0.86 + 13i along b and 7.5 + 11i at 49° from a. Depending on the polarisation, the reflectance runs from 37 to 55%, a contrast of 18 points.", "The absorption of a small sphere of it in water has no strong, clear peak between 0.5 and 5 eV, but rises to 54 μm² per μm³ by 5 eV. The sphere's plasmon needs ε₁ near −3.5 and a small ε₂.", "From 0.3 eV, the lowest energy that is looked at, to 2.50 eV, ε₁ is negative for one polarisation and positive for another, and that is the widest of several such stretches. But to count as hyperbolic it has to be larger in size than ε₂ in both, and no such range is 0.05 eV wide. Within that stretch it comes nearest at 1.75 eV, where ε is −9.1 + 14i at 22° from c and 6.8 + 10i at 49° from a."]}, "run_times": {"this_property": ["r²SCAN single point with independent-particle optics (12 atoms, 432 k-points, 216-point k-mesh for the optics, 144 bands, k·p interpolation between the k-points): 67 s on 16 vCPUs (Intel Xeon)."]}}